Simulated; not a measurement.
{"material": "amorphous SiO₂/largely crystalline HfO₂ with an oxide layer of 75% Tc and 25% Ba", "family": "dipole layers between amorphous silica and largely crystalline hafnia", "design": {"dopant": "Tc", "codopant": "Ba", "share": 25}, "added_cations_1e14_per_cm2": {"Ba": 1.81, "Tc": 5.44}, "method": "Learned potentials made this structure. NEP89 quenched the two films, and PET-MAD relaxed them, and then, with every mass set to 25 u, melted the middle of the stack at 5000 K, held it at 3200 K for 4.5 ps, cooled it to 1400 K in 9 ps and then to 100 K, and relaxed it. r²SCAN at 500 eV (PAW, Γ point, dipole correction) then relaxed it for up to 12 steps, towards 0.12 eV/Å. Atoms tagged 0 stayed where the potentials put them, and those tagged 2 moved as one body. The undoped stacks' and crystalline oxides' values were calculated beforehand in the DFT code, with the same PAW files. A threshold shift is the vacuum step of a blank, which is the same stack with a layer of HfO₂, less this stack's. In trials with Tc alone, no chain of bonds joined the silica to the hafnia in 8 of 11 cells. The shift of such a cell is that of two separate faces with the oxide between them, and not of a bonded gate stack.", "check_against_measurements": "This method missed its check: for six elements, differences between mean shifts were 0.32 V off, where 0.25 was allowed and predicting no change gives 0.44. That supports a large change's direction, and not its size. The other quantities are unchecked. No measured shift was compared for Ba. No measured shift was compared for Tc.", "limits": "There is no silicon channel, gate metal or fixed charge, and the layer was put at the interface by hand. The potentials have no explicit long-range electrostatics. PET-MAD's energies favour large dipoles more than r²SCAN's do, so it probably exaggerates differences between layers. The slab's free faces can set its gap. The melt's height is fixed by an assumed volume for each oxide, which the added thickness mostly repeats.", "note": "This is one small glass. Its step scatters from glass to glass by 0.6 to 1.2 V, depending on the layer, so only the mean of many is a prediction. A state's shares are as the DFT code divides it among the atoms, and another division would give other shares.", "zero_of_the_shifts": "The blank only adds HfO₂ to HfO₂, which should shift nothing, yet its vacuum step lies 0.26 ± 0.05 V from that of the stack with no layer, for an unknown cause. So the zero of these shifts is unsure by about that much, and those from the blank were mostly more negative than the measured ones.", "left_out_of_the_mean_because": "the gap was under 0.2 eV", "r2SCAN": {"vacuum_step_hafnia_less_silica_eV": 0.266, "slab_gap_eV": 0.192, "highest_filled_state_shares": {"Si": 0.0, "O": 0.95, "Hf": 0.05, "Tc": 0.0, "Ba": 0.0}, "lowest_empty_state_shares": {"Si": 0.01, "O": 0.48, "Hf": 0.0, "Tc": 0.5, "Ba": 0.0}, "threshold_shift_V": -1.685, "largest_force_left_eV_per_angstrom": 0.245, "dopants": {"Ba": {"effective_coordination_number": 4.98, "oxygen_bond_angstrom": 2.651, "share_of_its_oxygens_on_Si": 0.33, "share_of_its_oxygens_on_Hf": 0.33}, "Tc": {"effective_coordination_number": 4.06, "oxygen_bond_angstrom": 1.739, "share_of_its_oxygens_on_Si": 0.15, "share_of_its_oxygens_on_Hf": 0.42}}, "Si_O_Si_bridges": 44, "oxygens_on_one_Si": 8, "O_O_bonds": 0}, "structure_from_the_learned_potentials": {"cell_angstrom": [10.5, 10.5, 32.0], "elements": "Si O O Si Si Si Si O O Si Si O Si O O O O O O Si O O Si O O O O Si O Si O Si O O O O O O Si O O O Si O Si O Si Si O Si O Si Si O O Si O O O O O O O Si O Si O O O O O O O O O Hf Hf Hf O O O Hf O Hf O Hf O Hf Hf Hf O O O Hf O O Hf Hf O O Hf Hf O O O Hf O O Hf O O Hf O O O O O Hf Hf O O Hf O O Hf O O Hf Hf O O O O O O O O O O O Hf O O O O O Tc Ba Tc O O O O Tc O O O O Ba O O Tc O Tc O O O O O O O Tc O O O", "tags": "0001100000110101011101100110010111110111010011111000110111100100101010101212122222122221221121121121212111221112112121221122122221112112112111221111111111111111111111111111111", "positions_angstrom": [[0.76, 0.581, 6.096], [4.452, 4.374, 8.262], [8.65, 3.185, 6.985], [6.026, 4.794, 13.11], [9.445, 4.873, 10.76], [4.683, 7.5, 6.796], [5.706, 1.906, 6.189], [0.191, 9.733, 6.803], [2.17, 0.05, 5.444], [8.631, 1.666, 6.396], [6.933, 6.731, 10.902], [7.854, 8.115, 15.409], [9.533, 9.768, 7.946], [3.342, 3.911, 17.888], [4.379, 6.017, 6.183], [0.253, 5.611, 11.421], [1.183, 1.844, 7.022], [1.832, 10.463, 11.023], [9.032, 3.577, 11.678], [7.776, 0.338, 14.397], [5.341, 3.475, 5.924], [5.552, 9.954, 9.503], [9.115, 8.394, 14.411], [3.704, 10.429, 7.699], [3.813, 7.754, 8.152], [4.076, 7.881, 10.664], [8.423, 6.121, 11.027], [9.352, 4.511, 7.589], [2.787, 3.875, 6.285], [8.61, 3.268, 13.237], [4.206, 8.718, 5.805], [3.735, 3.422, 12.229], [10.215, 9.913, 9.429], [6.192, 0.131, 14.48], [3.116, 1.912, 12.36], [4.41, 10.145, 11.816], [7.197, 1.58, 5.646], [3.988, 7.757, 13.736], [3.225, 4.373, 9.333], [6.02, 5.677, 11.736], [8.646, 0.603, 7.639], [2.952, 4.553, 13.073], [1.56, 3.396, 7.233], [2.054, 3.38, 8.778], [3.06, 7.422, 9.492], [5.116, 5.549, 14.206], [0.275, 6.954, 12.378], [3.262, 0.679, 11.282], [1.736, 8.318, 9.444], [7.62, 7.162, 7.944], [9.89, 1.242, 5.403], [4.726, 0.668, 8.729], [5.189, 9.069, 10.85], [3.812, 3.859, 10.71], [8.622, 8.436, 7.941], [0.874, 9.3, 10.382], [6.815, 6.758, 9.295], [3.834, 1.335, 9.899], [6.515, 8.256, 11.37], [9.582, 4.357, 9.185], [0.354, 4.46, 6.954], [0.303, 8.352, 11.554], [4.675, 0.869, 5.469], [4.265, 4.461, 6.638], [8.124, 1.79, 13.598], [3.661, 10.243, 6.074], [2.656, 5.867, 9.576], [8.454, 5.859, 7.36], [9.56, 7.148, 13.429], [5.608, 1.663, 7.806], [8.652, 9.716, 13.54], [6.298, 7.531, 7.057], [2.353, 2.033, 22.349], [6.561, 1.593, 26.595], [1.852, 3.697, 20.202], [5.122, 1.592, 25.069], [7.858, 1.378, 19.965], [10.378, 5.088, 25.065], [6.235, 10.341, 24.782], [9.005, 5.086, 26.533], [3.709, 6.848, 24.59], [10.373, 1.592, 25.066], [6.413, 5.006, 18.894], [5.12, 8.594, 25.075], [3.707, 10.345, 24.586], [7.708, 10.341, 26.167], [8.967, 3.332, 24.582], [8.6, 7.062, 22.351], [7.711, 6.84, 26.167], [7.711, 3.337, 26.165], [6.255, 0.161, 20.256], [5.246, 8.575, 22.996], [3.749, 8.597, 26.547], [0.613, 5.211, 21.175], [0.056, 8.601, 18.304], [8.961, 6.842, 24.582], [6.004, 10.324, 22.27], [9.536, 10.325, 22.325], [1.309, 8.592, 26.594], [10.2, 4.997, 22.951], [2.458, 6.842, 26.171], [8.711, 3.336, 22.483], [6.244, 3.34, 24.774], [10.163, 1.753, 22.93], [4.354, 4.268, 20.482], [2.897, 0.2, 22.668], [0.994, 3.34, 24.774], [6.566, 5.088, 26.595], [8.87, 9.183, 16.998], [6.998, 6.867, 20.831], [7.255, 3.3, 20.932], [2.46, 3.34, 26.168], [2.589, 1.467, 19.535], [8.116, 10.233, 18.702], [0.987, 6.842, 24.781], [2.668, 8.378, 22.814], [0.985, 10.343, 24.78], [7.06, 8.597, 19.598], [2.456, 10.343, 26.171], [9.001, 8.592, 26.537], [0.639, 6.162, 17.056], [6.231, 5.067, 21.189], [3.751, 1.592, 26.543], [3.716, 3.338, 24.586], [4.39, 0.092, 19.151], [6.236, 6.843, 24.783], [1.314, 5.089, 26.594], [10.372, 8.593, 25.067], [5.127, 5.089, 25.07], [7.651, 5.141, 22.644], [8.311, 5.027, 16.857], [10.04, 8.472, 22.992], [8.957, 10.343, 24.58], [4.961, 5.608, 22.813], [9.73, 6.558, 20.854], [6.561, 8.591, 26.597], [4.94, 1.272, 22.996], [1.567, 6.487, 19.639], [1.308, 1.595, 26.596], [4.174, 7.173, 20.898], [0.951, 1.874, 21.001], [7.769, 1.128, 22.172], [3.754, 5.091, 26.539], [9.001, 1.587, 26.54], [2.685, 7.954, 17.552], [8.35, 0.331, 15.931], [7.165, 4.094, 17.631], [4.489, 1.728, 15.332], [3.481, 3.197, 19.393], [7.938, 2.685, 18.328], [10.025, 3.478, 20.924], [7.731, 7.817, 17.969], [5.996, 3.615, 16.482], [3.272, 6.233, 13.975], [2.05, 3.212, 15.416], [10.361, 2.377, 16.808], [7.498, 4.396, 13.625], [4.242, 0.146, 17.22], [5.392, 8.451, 16.21], [10.249, 8.718, 15.533], [9.69, 0.839, 20.445], [0.5, 2.533, 15.265], [1.661, 6.775, 13.222], [1.224, 7.31, 18.131], [2.913, 6.067, 15.586], [4.938, 2.132, 19.161], [9.947, 3.575, 14.168], [2.305, 5.808, 22.279], [1.084, 10.393, 21.738], [5.248, 8.763, 18.882], [7.925, 9.044, 21.672], [3.611, 6.97, 22.463], [5.253, 3.368, 12.817], [0.712, 1.007, 14.607], [4.028, 10.14, 21.181]]}, "structure_after_r2SCAN": {"cell_angstrom": [10.5, 10.5, 32.0], "elements": "Si O O Si Si Si Si O O Si Si O Si O O O O O O Si O O Si O O O O Si O Si O Si O O O O O O Si O O O Si O Si O Si Si O Si O Si Si O O Si O O O O O O O Si O Si O O O O O O O O O Hf Hf Hf O O O Hf O Hf O Hf O Hf Hf Hf O O O Hf O O Hf Hf O O Hf Hf O O O Hf O O Hf O O Hf O O O O O Hf Hf O O Hf O O Hf O O Hf Hf O O O O O O O O O O O Hf O O O O O Tc Ba Tc O O O O Tc O O O O Ba O O Tc O Tc O O O O O O O Tc O O O", "tags": "0001100000110101011101100110010111110111010011111000110111100100101010101212122222122221221121121121212111221112112121221122122221112112112111221111111111111111111111111111111", "positions_angstrom": [[0.76, 0.581, 6.096], [4.452, 4.374, 8.262], [8.65, 3.185, 6.985], [6.081, 4.768, 13.071], [9.504, 4.926, 10.743], [4.683, 7.5, 6.796], [5.706, 1.906, 6.189], [0.191, 9.733, 6.803], [2.17, 0.05, 5.444], [8.631, 1.666, 6.396], [6.978, 6.746, 10.895], [8.139, 8.269, 15.484], [9.533, 9.768, 7.946], [3.876, 4.308, 17.717], [4.379, 6.017, 6.183], [0.326, 5.671, 11.362], [1.183, 1.844, 7.022], [1.846, 10.488, 10.996], [9.145, 3.647, 11.682], [7.895, 0.38, 14.266], [5.341, 3.475, 5.924], [5.55, 9.942, 9.486], [9.286, 8.48, 14.358], [3.704, 10.429, 7.699], [3.813, 7.754, 8.152], [4.089, 7.865, 10.665], [8.488, 6.183, 11.008], [9.352, 4.511, 7.589], [2.787, 3.875, 6.285], [8.689, 3.271, 13.206], [4.206, 8.718, 5.805], [3.772, 3.405, 12.211], [10.222, 9.923, 9.417], [6.317, 0.218, 14.477], [3.127, 1.919, 12.338], [4.416, 10.133, 11.804], [7.197, 1.58, 5.646], [4.03, 7.762, 13.972], [3.23, 4.368, 9.333], [6.093, 5.66, 11.709], [8.646, 0.603, 7.639], [3.004, 4.566, 13.033], [1.56, 3.396, 7.233], [2.054, 3.38, 8.778], [3.066, 7.416, 9.494], [5.138, 5.54, 14.137], [0.335, 6.992, 12.342], [3.279, 0.682, 11.281], [1.747, 8.318, 9.45], [7.62, 7.162, 7.944], [9.89, 1.242, 5.403], [4.726, 0.668, 8.729], [5.198, 9.066, 10.839], [3.845, 3.854, 10.694], [8.622, 8.436, 7.941], [0.891, 9.327, 10.368], [6.828, 6.751, 9.293], [3.851, 1.341, 9.897], [6.527, 8.258, 11.36], [9.582, 4.357, 9.185], [0.354, 4.46, 6.954], [0.32, 8.399, 11.549], [4.675, 0.869, 5.469], [4.265, 4.461, 6.638], [8.17, 1.778, 13.366], [3.661, 10.243, 6.074], [2.66, 5.862, 9.569], [8.454, 5.859, 7.36], [9.67, 7.146, 13.441], [5.608, 1.663, 7.806], [8.689, 9.696, 13.411], [6.298, 7.531, 7.057], [2.955, 2.402, 22.201], [7.173, 1.983, 26.451], [2.458, 4.103, 20.0], [5.734, 1.982, 24.926], [8.444, 1.758, 19.826], [10.99, 5.477, 24.921], [6.847, 10.731, 24.639], [9.617, 5.476, 26.39], [4.321, 7.237, 24.446], [10.985, 1.981, 24.922], [7.104, 5.434, 18.766], [5.732, 8.983, 24.931], [4.319, 10.735, 24.443], [8.32, 10.73, 26.023], [9.579, 3.722, 24.438], [9.237, 7.406, 22.236], [8.323, 7.23, 26.024], [8.323, 3.727, 26.021], [6.83, 0.576, 20.144], [5.857, 8.96, 22.854], [4.361, 8.987, 26.403], [1.201, 5.623, 21.05], [0.693, 9.045, 18.06], [9.573, 7.232, 24.439], [6.61, 10.709, 22.16], [10.146, 10.702, 22.189], [1.921, 8.982, 26.45], [10.792, 5.472, 22.803], [3.07, 7.232, 26.028], [9.294, 3.667, 22.342], [6.856, 3.73, 24.63], [10.776, 2.133, 22.786], [5.019, 4.572, 20.275], [3.471, 0.557, 22.55], [1.606, 3.729, 24.63], [7.178, 5.478, 26.451], [9.336, 9.458, 16.905], [7.602, 7.242, 20.775], [7.859, 3.668, 20.764], [3.072, 3.73, 26.025], [3.178, 1.86, 19.417], [8.661, 10.599, 18.539], [1.599, 7.232, 24.637], [3.274, 8.746, 22.643], [1.597, 10.733, 24.637], [7.674, 8.957, 19.54], [3.068, 10.733, 26.027], [9.613, 8.982, 26.394], [0.878, 6.388, 17.204], [6.841, 5.454, 21.094], [4.363, 1.982, 26.4], [4.328, 3.728, 24.442], [4.954, 0.43, 19.085], [6.848, 7.233, 24.64], [1.926, 5.479, 26.451], [10.984, 8.982, 24.923], [5.739, 5.479, 24.927], [8.262, 5.479, 22.518], [8.917, 5.355, 16.647], [10.646, 8.849, 22.842], [9.569, 10.732, 24.437], [5.569, 5.954, 22.692], [10.315, 6.935, 20.68], [7.173, 8.981, 26.454], [5.538, 1.648, 22.845], [2.182, 7.002, 19.554], [1.92, 1.985, 26.452], [4.802, 7.497, 20.775], [1.552, 2.255, 20.872], [8.384, 1.536, 22.045], [4.366, 5.481, 26.396], [9.613, 1.976, 26.396], [3.124, 7.987, 17.136], [8.624, 0.514, 15.718], [7.769, 4.486, 17.488], [4.901, 2.066, 15.559], [4.058, 3.572, 19.221], [8.516, 3.044, 18.148], [10.642, 3.876, 20.818], [8.493, 8.072, 18.054], [6.538, 4.039, 16.388], [3.304, 6.231, 13.95], [2.242, 2.96, 15.09], [10.793, 1.94, 16.665], [7.548, 4.377, 13.604], [4.514, 0.333, 17.187], [5.645, 8.71, 16.17], [10.538, 8.912, 15.298], [10.273, 1.235, 20.295], [0.672, 2.297, 15.065], [1.785, 6.83, 13.113], [1.7, 7.615, 17.995], [2.807, 5.896, 15.485], [5.458, 2.461, 18.792], [9.98, 3.464, 14.238], [2.919, 6.156, 22.133], [1.674, 10.771, 21.584], [5.878, 9.127, 18.767], [8.533, 9.442, 21.541], [4.215, 7.324, 22.339], [5.299, 3.353, 12.776], [0.76, 0.892, 14.169], [4.585, 10.49, 21.05]]}, "run_times": ["melt and quench of 2 cells with the learned potential PET-MAD, 64 runs (175 atoms): 2,248 to 10,662 s each on 4 vCPUs (AMD EPYC, Intel Xeon).", "r²SCAN relaxation, 127 runs (175 atoms): 218 to 2,602 s each on 16 vCPUs (AMD EPYC, Intel Xeon).", "HSE06 single point, 2 runs (175 atoms): 895 to 1,028 s each on 16 vCPUs (AMD EPYC)."]}